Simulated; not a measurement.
{"property": "core-level binding energies and their shifts (XPS)", "surface": "dried amorphous SiO₂, with strained, exposed Si and 1.4 free OH per nm²", "species": "HfI4 (hafnium tetraiodide), adsorbed whole. Its Hf is bonded to 1 O of the surface. It accepts 1 hydrogen bond.", "structure_from": "r²SCAN+rVV10 in our DFT code relaxed it, after a search with a learned potential. It's the lowest structure found in which the adsorbate stays whole, but the search also met a lower product of a reaction. In that functional it lies at -1.16 eV from the clean slab and the free adsorbate.", "series": ["Core levels after adsorption of compounds of Hf on dried amorphous SiO₂, with strained, exposed Si and 1.4 free OH per nm², changing the ligands", "Core levels after adsorption of HfI4 on amorphous SiO₂, changing how the surface is ended"], "slab": "The slab was cut from a glass that the learned potential PET-MAD-S 1.6 quenched from the melt, and that r²SCAN+rVV10 relaxed to zero stress. Its lower part is held, and the cut bonds there are capped with H or OH. That potential chose which silanols to condense, and annealed the top, and r²SCAN+rVV10 then chose among several forms. Here its cell has 58 O, 29 Si, 8 H, Hf and 4 I in all, on 1.45 nm², which makes 0.69 of the added species per nm². This is one patch of 1.5 nm² of one glass, whose sites differ from each other and from other patches'. It has strained small rings, and hollows about 5 Å deep. Its two silanols are a vicinal pair, with no hydrogen bond. One top Si is strongly flattened, and may be unusually reactive. The clean face is metastable, as a rearranged form of a slab of 95 atoms lies about 2.4 eV lower in r²SCAN+rVV10.", "definition": "A binding energy is the energy that takes one electron out of that atom's core shell, with the other electrons relaxed and the nuclei held, as in the main line of an X-ray photoelectron spectrum (XPS). It counts from the clean face's vacuum level, with the substrate's own lines held where they are on the clean face, as spectra are aligned in practice. A measured spectrum counts from the sample's Fermi level, and so lies several eV lower, so it's the distances between the lines here, the substrate's included, that compare with one. A shift is this line less the other, so that a positive one is a higher binding energy. Its initial-state part is the change in the depth of the shell's Kohn–Sham level without a hole, and its final-state part is the rest, which is negative where the hole is better screened. Satellites, multiplets and vibrations are left out.", "method": "Plane-wave PAW DFT in VASP 6.6.1, in r²SCAN, HSE06 and PBEsol, all on that one structure, with a cutoff of 450 eV, real-space projectors, Gaussian smearing of 0.05 eV, the Γ point, and the Coulomb kernel cut off across the vacuum. The PAW files are O, Si_GW, H, Hf_sv_GW and I. Each energy is the difference of two self-consistent total energies, with and without the hole (ΔSCF). The hole is spherical and has no spin, and the rest of the core is frozen. The runs have no spin. The electron leaves the slab. Our own classical correction turns the thin slab, with a hole in every cell, into a thick solid with one hole. It treats the hole as a charge in a layered dielectric (after Komsa and Pasquarello, Phys. Rev. Lett. 110, 095505, 2013), whose permittivity is the slab's own answer to a field in r²SCAN. With a hole the bands' fillings are held, with few or no empty bands, so VASP's warnings of too few bands and of their order are expected. The energy is minimised until a step gains under 3 meV, or for at most 16 steps (twice, if those still gain over 30), in PBEsol from the ground state's orbitals, and then in each other functional from the last one's. That aims at the state which grows out of the ground state, though where the hole pulls an empty level down, electrons can drift into it. Charges are Bader's, from critic2, and count the hole's own. They're only a rough guide to a shift, since a hole makes its atom's basin swell, and the border between two atoms of one element moves easily. So a species' gain of Bader electrons overstates what the hole draws from the slab, most of all where its atom is bonded to the surface. A bond here is a distance within about 0.4 Å of the sum of two covalent radii.", "scale": "The calculation gives only differences, so each functional is made to match one measured line of each element, which no shift depends on: Hf 4f7/2 at 14.2 eV from the Fermi level in hafnium (as given by the X-Ray Data Booklet), with HSE06 made to match r²SCAN on HfCl4 gas instead; I 3d5/2 at 627.56 eV in HI gas (as given by Beach, 1985); O 1s at 539.9 eV in H2O gas (as given by Ozaki et al., 2016); Si 2p3/2 at 107.1 eV in SiH4 gas (our estimate from the 107.3 eV that Ozaki et al., 2016 give for Si 2p, which we take for the doublet's centre). ", "known_errors": "Our lab check was on OH, water and small molecules on oxides, half of them on TiO₂. r²SCAN missed 14 measured shifts between two lines of one element in one sample by 0.30 eV on average, or 11% of their mean size (HSE06 by 0.31 eV and PBEsol by 0.29 eV), and by 1.1 at most, and had the right sign in 14 of the 14 of 0.2 eV or more. It missed 4 distances between lines of unlike elements by 0.34 eV on average, or 0.16% (HSE06 by 0.26 eV and PBEsol by 0.53 eV), and by 0.5 at most. That met our own marks. It had no case like this one, with such a species on this sort of substrate, so these values' errors may be larger. A transition metal's own line in a compound is less sure: r²SCAN missed 6 measured shifts of Ti, Cr, Fe and Co between gases by 0.45 eV on average, or 18% (HSE06 by 0.30 eV). The scale of Hf is set in a metallic crystal, and carries over to other materials less well. On such scales r²SCAN's binding energies of gases were off from measurements by -0.1 to +0.1 eV for Sn, -1.2 to -0.3 eV for Ti, -1.1 to -0.3 eV for Cr, +0.3 to +0.4 eV for Fe and +0.2 to +0.9 eV for Co (at most 0.3%), and no other element was tested. A distance between such a line and another element's has that error too, and shifts between like compounds should be surer. On the molecules by which we chose the PAW files, r²SCAN's shifts differed on average from those of all-electron PySCF, whose whole core relaxes, by 0.04 eV for Hf (2%; 3 molecules; 0.25 eV in the final-state part alone), 0.05 eV for I (1%; 3 molecules; 0.32 eV in the final-state part alone), 0.03 eV for O (2%; 8 molecules; 0.05 eV in the final-state part alone) and 0.18 eV for Si (7%; 6 molecules; 0.11 eV in the final-state part alone). In tests on a few insulators and semiconductors, a line moved by 0.03 eV on average and 0.16 at most with the holes twice as far apart, at the same coverage (21 holes, in PBEsol); by 0.03 eV on average and 0.10 at most with a thicker slab (9 holes, in PBEsol); by 0.01 eV on average and 0.08 at most with a finer k-mesh (15 holes, in PBEsol); by 0.03 eV on average and 0.13 at most with a cutoff of 600 eV and exact projectors (9 holes, in r²SCAN). Between our thin slabs of one compound, the distance of the substrate's own lines from each other varies by up to about 0.4 eV (0.7 in SrTiO₃). No shift of a surface species from a free molecule was checked against measurements, and such a one also has the error of the face's vacuum level. The lines are for this coverage, and include the field of the species in the other cells. In three PBEsol tests outside metals, a quarter of the coverage moved a line by 0.14 to 0.37 eV, or 14 to 27% of the species' change to the vacuum level. A line also depends on its structure: bonds 0.02 Å shorter moved one molecule's Hf 4f by 0.22 eV.", "substrate": {"about": "Its own lines are of a hole on one atom near the clean slab's middle, which is only 5 Å under its outermost atoms, moved by their initial-state shifts to the mean of that element's atoms there.", "binding_energy_eV": {"Si 2p3/2": {"r²SCAN": 108.81, "HSE06": 108.85, "PBEsol": 108.57}, "O 1s": {"r²SCAN": 538.17, "HSE06": 538.16, "PBEsol": 538.18}}, "standard_deviation_of_those_atoms'_levels_in_r²SCAN_eV": {"Si": 0.18, "O": 0.16}, "electronic_permittivity_in_the_slab's_middle_in_r²SCAN": 2.3, "change_of_the_vacuum_level_from_the_clean_face's_in_r²SCAN_eV": 0.2}, "lines": [{"line": "Hf 4f7/2", "atom": "Hf1", "which_is": "Hf in HfI4, bonded to 4 I, and to O of the surface", "atoms_like_it_with_itself": 1, "bond_lengths_ang": {"I": [2.67, 2.71, 2.73, 2.76], "surface O": [2.27]}, "height_over_the_clean_face's_outermost_heavy_atom_ang": 0.9, "binding_energy_eV": {"r²SCAN": 22.79, "HSE06": 22.84, "PBEsol": 22.4}, "shifts": [{"from": "free HfI4's Hf bonded to 4 I", "eV": {"r²SCAN": -0.51, "HSE06": -0.5, "PBEsol": -0.55}, "initial-state_part_in_r²SCAN_eV": 0.1, "final-state_part_in_r²SCAN_eV": -0.61}], "in_r²SCAN": {"bader_charge_without_and_with_the_hole_e": [2.06, 1.82], "species'_gain_of_bader_electrons_with_the_hole": 0.11, "correction_for_the_hole's_images_already_included_eV": 2.42}}, {"line": "I 3d5/2", "atom": "I2", "which_is": "I in HfI4, bonded to Hf", "atoms_like_it_with_itself": 4, "bond_lengths_ang": {"Hf": [2.71]}, "height_over_the_clean_face's_outermost_heavy_atom_ang": -1.3, "binding_energy_eV": {"r²SCAN": 625.15, "HSE06": 625.18, "PBEsol": 625.17}, "shifts": [{"from": "free HfI4's I bonded to Hf", "eV": {"r²SCAN": -1.14, "HSE06": -1.16, "PBEsol": -1.15}, "initial-state_part_in_r²SCAN_eV": -0.37, "final-state_part_in_r²SCAN_eV": -0.77}], "in_r²SCAN": {"bader_charge_without_and_with_the_hole_e": [-0.47, 0.14], "species'_gain_of_bader_electrons_with_the_hole": 0.09, "range_of_the_like_atoms'_initial-state_shifts_from_this_one_eV": [-0.04, 0.2], "correction_for_the_hole's_images_already_included_eV": 2.33}}, {"line": "O 1s", "atom": "O3", "which_is": "surface O bonded to H and Si, and to Hf of the species", "atoms_like_it_with_itself": 1, "bond_lengths_ang": {"H": [0.97], "Si": [1.68], "species Hf": [2.27]}, "height_over_the_clean_face's_outermost_heavy_atom_ang": -0.2, "binding_energy_eV": {"r²SCAN": 539.34, "HSE06": 539.36, "PBEsol": 539.25}, "shifts": [{"from": "the substrate's own line", "eV": {"r²SCAN": 1.17, "HSE06": 1.2, "PBEsol": 1.07}, "initial-state_part_in_r²SCAN_eV": 1.39, "final-state_part_in_r²SCAN_eV": -0.22}], "in_r²SCAN": {"bader_charge_without_and_with_the_hole_e": [-1.48, null], "correction_for_the_hole's_images_already_included_eV": 2.34}}], "agreement_of_the_functionals": {"shifts_whose_sign_they_agree_on": 3, "shifts_whose_sign_they_disagree_on": 0, "their_mean_span": "0.07 eV, or 7% of the shifts' mean size"}, "clean_face's_top_atoms'_binding_energies_in_r²SCAN_eV": ["O bonded to H and Si, 0.3 Å deep: 538.64", "O bonded to 2 Si, 1.6 Å deep: 537.91"], "structure": {"about": "In Å, with z along the outward normal. The atoms with lines are numbered, and the rest of the species and the slab's nearest atoms follow.", "cell_ang": [[12.048, 0.0, 0.0], [-0.184, 12.041, 0.0], [0.0, 0.0, 23.0]], "atoms": ["Hf1 0.00 0.00 0.00", "I2 -0.80 -1.37 -2.20", "O3 1.95 0.22 -1.14", "I 0.71 2.62 0.50", "I 1.03 -1.68 1.80", "I -2.52 0.38 0.99", "H 2.29 1.10 -0.93", "Si 2.97 -0.75 -2.06", "O 2.56 -2.24 -1.53", "O 4.45 -0.20 -1.68", "O 2.69 -0.47 -3.64", "H -4.52 -0.98 -0.44", "O -3.61 -1.75 -4.15", "O 1.07 1.48 -4.28", "O -0.53 4.81 -1.95"]}, "run_times": ["the ground state of a slab in VASP, in PBEsol and then r²SCAN and then HSE06, with its answer to a field (100 atoms): 1,185 s on 16 vCPUs (AMD EPYC).", "a core hole of a slab in VASP, in PBEsol and then r²SCAN and then HSE06, 3 runs (100 atoms): 606 to 902 s each on 16 vCPUs (AMD EPYC)."]}